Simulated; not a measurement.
{"formula": "SrNb2O6", "space_group": "P6_3/mcm", "property": "dielectric response", "method": {"name": "r²SCAN perturbation theory, at 0 K", "program": "dft"}, "notes": ["The indices and the reflectance, at normal incidence, hold well below the gap and above the vibrations, and the polarisability is by Clausius and Mossotti's relation. A single permittivity is a mean over directions, and the single index and the reflectance follow from the mean electronic permittivity. The principal indices are listed lowest first, and the birefringence is their spread.", "Tensors have x along a and y in the plane of a and b, and a Born tensor is that of the atom at its site's listed position, with a row for each direction of the field.", "The listed frequencies are harmonic, at Γ and transverse, with each degenerate set given once, and a negative one is imaginary. Stability away from Γ wasn't calculated.", "The remaining notes are on the crystal's structure and ground state.", "In a wide-gap oxide of Ti, V, Nb, Ta, Mo or W, the gap in r²SCAN is typically 0 to 15% below the measured edge of absorption, by our tests."], "structure": {"cell": {"a": 5.301, "c": 10.715}, "sites": [["Sr", "2a", 0, 0, 0.25], ["Nb", "4d", "1/3", "2/3", 0], ["O", "12k", 0.3802, 0, 0.1023]], "relaxed_in": "r²SCAN", "starting_structure": "a calculated one from the Open Quantum Materials Database"}, "values": {"static_permittivity": null, "electronic_permittivity": 4.1, "ionic_permittivity": null, "refractive_index": 2.03, "principal_refractive_indices": [1.765, 2.144, 2.144], "birefringence": 0.379, "reflectance_below_the_gap": 0.115, "electronic_polarisability_Å3_per_formula_unit": 15.8, "static_permittivity_tensor": null, "electronic_permittivity_tensor": [[4.6, 0, 0], [0, 4.6, 0], [0, 0, 3.12]], "born_charges_e": [{"site": "Sr", "mean": 2.77, "tensor": [[2.49, 0, 0], [0, 2.49, 0], [0, 0, 3.32]]}, {"site": "Nb", "mean": 6.09, "tensor": [[7.52, 0, 0], [0, 7.52, 0], [0, 0, 3.21]]}, {"site": "O", "mean": -2.49, "tensor": [[-1.61, 0, 0.64], [0, -4.24, 0], [0.61, 0, -1.62]]}], "infrared_active_frequencies_cm-1": [129, 133, 236, 259, 411, 513, 570], "permittivity_that_each_adds": null, "other_optical_frequencies_cm-1": [-103, -100, 57, 106, 107, 164, 178, 186, 239, 247, 255, 263, 324, 329, 397, 455, 460, 496, 500, 502, 625, 638, 698, 701, 703, 742, 743], "highest_polar_longitudinal_frequency_cm-1": 736}, "ground_state": {"method": "r²SCAN", "program": "dft", "energy_above_hull_meV_per_atom": 39, "magnetic_order": "none"}, "notes_on_the_results": {"notes": ["The static permittivity is too unsure to count as a result. A vibration at Γ is imaginary, at 103i cm⁻¹, so in r²SCAN the crystal would distort, unless zero-point motion or heat holds it. The ions' response holds only at a minimum. Moving the atoms along the vibration at 103i cm⁻¹ would lower the space group to P-3c1. As calculated, the static permittivity would be 29.1 in the plane of a and b and 8.71 along c, with a mean of 22.3.", "The lowest optical vibration's kinetic energy is 100% Nb, and the highest one's 100% O.", "The structure's symmetry forbids piezoelectricity.", "The remaining notes are on the crystal's structure and ground state.", "The crystal lies 39 meV per atom above another structure of this formula, a measured one (COD 1530911) in space group P2_1/c."], "on_the_method": {"known_error": "In our tests against measurements, in r²SCAN, electronic permittivities under 5, in transition metals' compounds, were typically 10% off (4 crystals)."}}, "run_times": {"this_property": ["r²SCAN DFPT Γ-point phonons, permittivity and Born charges with their ground state (18 atoms, 75 k-points, further k-points of its own for the field's response): 48 s on 16 vCPUs (Intel Xeon)."]}}